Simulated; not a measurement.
{"fragment": "C2H5", "formula": "C2H5", "face": "Rh(111)", "about": "Part of a network of reactions for the thermal atomic layer deposition of Rh on itself. The slab was cut from the crystal at rev-vdW-DF2's lattice (a = 3.811 Å), and is 6.6 Å thick, with its lowest 50% of atoms held. In rev-vdW-DF2's tests of this slab with Cl, CO and an adatom, a finer k-mesh than the energies' moved an energy of adsorption by up to 0.01 eV (0.6%), a wider cell (where the site was the same) by 0.04 eV (2.1%), and more held layers by 0.06 eV (3.0%), where the percentages are of those energies' mean size. The clean slab has no moment in rev-vdW-DF2, but r²SCAN+rVV10 has a magnetic state that is 3 meV an atom lower, which isn't used.", "method": "Plane-wave PAW DFT. rev-vdW-DF2 made the structures and vibrations, from starts that learned potentials proposed, and r²SCAN+rVV10, optB88-vdW and RPBE are single points on those structures. optB88-vdW is close kin to rev-vdW-DF2, so their agreement shows little, and RPBE has no dispersion, so it binds large fragments too weakly. A star marks what is adsorbed. Each fragment is alone in its cell on a clean face, where a film that grows is crowded and rough. Energies are electronic, with no zero-point energy unless they say so. The slab is Rh64, with its lowest 32 atoms held, in a cell of 1.01 nm² by 22.5 Å, with a dipole correction. Its k-mesh is 2×2 shifted for structures and 3×3 shifted for energies, which are extrapolated from a Gaussian smearing of 0.2 eV. Each energy had a search for lower electronic states. rev-vdW-DF2's also tested for a magnet, and the other methods have spin only where it found one. Free molecules and solids were relaxed in rev-vdW-DF2 too, in cells and meshes of their own, and each method has one cutoff for them and the slab. Atoms count as bonded within 1.22 times the sum of their covalent radii plus 0.1 Å, and hollows of different stacking aren't told apart. Wavenumbers are with the slab held still, so by the reduced mass the stretch of a bond to one of its atoms is too low, by up to about half where that atom is much the lighter.", "search": "The learned potential PET-MAD relaxed 40 starts, which were made by docking it at random sites. It then tried 16 changes to the lowest. Another learned potential relaxed 96 more starts. DFT relaxed 3 of the proposed structures.", "known_errors": ["Against 9 binding energies of H, O and small molecules on Ru, Rh and Ir, derived from measurements, the mean absolute error was 0.33 eV (29% of the mean size) in rev-vdW-DF2, 0.49 (43%) in r²SCAN+rVV10, 0.33 (29%) in optB88-vdW and 0.29 (25%) in RPBE. In rev-vdW-DF2, all of them were too strong. RPBE's error is mostly that of NH₃ and two alkanes, which it binds too weakly or not at all. In rev-vdW-DF2, 7 differences between them of over 0.2 eV (0.61 on average) were 25% off, and 100% had the right sign. So rev-vdW-DF2 missed our pass mark (0.2 eV and 25%, with differences under 50% off and 85% right in sign). Trends between faces are barely tested. No measured case had a halogen, a precursor or a large ligand, or was on Mo or a compound.", "A random 75 early fragments were searched again, about three times as hard and from another seed. In rev-vdW-DF2 that found a state over 0.1 eV lower (3% of a mean formation energy) in 6 of them, by at most 0.8 eV. The larger ones among them had had about 50 to 65 starts on PET-MAD, where later ones have 112."], "formation_energy_eV": {"reaction": "2 CH4(g) → C2H5* + 1.5 H2(g)", "rev-vdW-DF2": 0.95, "r²SCAN+rVV10": 0.95, "optB88-vdW": 0.91, "RPBE": 1.75, "range": "0.84 eV, 74% of their mean size (0.04 eV without RPBE)", "signs": "agree"}, "in_rev-vdW-DF2": {"bonded": "C to 1 Rh", "bonds_to_the_slab_Å": {"C1–Rh(s)": [2.1]}, "own_bonds_Å": {"C1–H2": 1.1, "C1–H3": 1.1, "C1–C4": 1.51, "C4–H5": 1.11, "C4–H6": 1.11, "C4–H7": 1.11}, "bader_charge_e": -0.07, "bader_charges_e": {"C1": -0.1, "H2": 0.01, "H3": 0.01, "C4": 0.02, "H5": -0.01, "H6": -0.01, "H7": 0.01}, "work_function_eV": {"clean": 5.43, "with_it": 5.04}, "d_band_centre_of_the_bonded_atoms_when_clean_eV": -1.77, "largest_move_of_a_slab_atom_Å": 0.13, "wavenumbers_cm-1": "38 69 89 203 251 427 597 849 895 991 1089 1182 1334 1380 1388 1410 2847 2895 2912 2926 2974", "poses_and_their_eV_above_it_on_the_structures_mesh": [["C to 1 Rh", 0.0], ["C to 2 Rh; H to 1 Rh", 0.04]], "structure_Å": "C1 0.00 0.00 2.23; H2 -0.90 -0.56 2.52; H3 0.89 -0.58 2.53; C4 0.01 1.39 2.82; H5 0.91 1.97 2.53; H6 -0.88 1.98 2.53; H7 0.01 1.34 3.93; Rh(s) 0.02 -0.07 0.13"}, "run_times": ["a search for a fragment's poses with the learned potential PET-MAD (71 atoms): 127 s on 16 vCPUs (AMD EPYC).", "relaxations with a learned potential, and not DFT (71 atoms): 8 s on one shared H100.", "rev-vdW-DF2 relaxation of a slab, 4 runs (64 to 71 atoms): 27 to 144 s each on 16 vCPUs (AMD EPYC).", "rev-vdW-DF2 single point on a slab, with a search for lower electronic states, 4 runs (64 to 71 atoms): 21 to 314 s each on 16 vCPUs (AMD EPYC).", "r²SCAN+rVV10 single point on a slab, with a search for lower electronic states, 2 runs (64 to 71 atoms): 103 to 163 s each on 16 vCPUs (AMD EPYC).", "optB88-vdW single point on a slab, with a search for lower electronic states, 2 runs (64 to 71 atoms): 41 to 43 s each on 16 vCPUs (AMD EPYC).", "RPBE single point on a slab, with a search for lower electronic states, 2 runs (64 to 71 atoms): 26 to 31 s each on 16 vCPUs (AMD EPYC).", "rev-vdW-DF2 force constants of an adsorbate by finite differences in the DFT code, 2 runs (71 atoms): 204 to 288 s each on 16 vCPUs (AMD EPYC)."]}